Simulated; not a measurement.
{"formula": "Sc8CSe4S3", "space_group": "R-3m", "property": "electric field gradients and quadrupole couplings", "method": {"name": "r²SCAN", "program": "dft", "known_error": "In our tests on 74 crystals, 83 quadrupole couplings of various elements lay typically 10% from the measured ones, and within 25% four times in five, though small ones can be far off."}, "notes": ["The gradients are for atoms at rest. Vzz is the tensor's principal value of largest size. A coupling is the size of eQVzz/h, for the isotope's tabulated quadrupole moment Q (Stone, IAEA, INDC(NDS)-0833, 2021). A site's number counts its element's sites in the structure's order."], "caution": "Some of these results are doubtful; see the notes after them.", "structure": {"cell": {"a": 7.413, "c": 18.566}, "sites": [["Sc", "6c", 0, 0, 0.2585], ["Sc", "18h", 0.1516, 0.8484, 0.0702], ["C", "3a", 0, 0, 0], ["Se", "3b", 0, 0, 0.5], ["Se", "9d", 0.5, 0, 0.5], ["S", "9e", 0.5, 0, 0]], "relaxed_in": "r²SCAN", "starting_structure": "a calculated one from the Alexandria database"}, "values": {"sites": {"Sc1": {"Vzz_1e21_V_per_m2": 0.34, "asymmetry": 0.0, "Vzz_axis": "along c", "isotope": "45Sc", "quadrupole_coupling_size_MHz": 1.82, "highest_NQR_line_MHz": 0.389}, "Sc2": {"Vzz_1e21_V_per_m2": -2.07, "asymmetry": 0.04, "Vzz_axis": "towards a neighbouring C", "isotope": "45Sc", "quadrupole_coupling_size_MHz": 11.0, "highest_NQR_line_MHz": 2.36}, "C": {"Vzz_1e21_V_per_m2": -0.01}, "Se1": {"Vzz_1e21_V_per_m2": 2.62, "asymmetry": 0.0}, "Se2": {"Vzz_1e21_V_per_m2": -4.11, "asymmetry": 0.87}, "S": {"Vzz_1e21_V_per_m2": -1.21, "asymmetry": 0.72, "isotope": "33S", "quadrupole_coupling_size_MHz": 2.03, "highest_NQR_line_MHz": 1.1}}}, "ground_state": {"method": "r²SCAN", "program": "dft", "energy_above_hull_meV_per_atom": 15, "magnetic_order": "none"}, "notes_on_the_results": {"notes": ["At Sc1, a coarser mesh of k-points changes the gradient by 7%.", "At C, Se1, Se2 and S, a coarser mesh of k-points may change the gradient by up to a quarter, or by 0.04 × 10²¹ V/m² where it is small.", "At C the asymmetry comes out as 0.00. Only Vzz is given as a value, and it shows only that the gradient is near zero, since in a metal so small a one may be mostly the k-mesh's noise.", "Where the asymmetry is near 1, Vzz's sign and axis say little."]}, "run_times": {"this_property": ["r²SCAN single point with electric field gradients, 2 runs (16 atoms): 8 s (7×7×7 k-mesh) and 13 s (9×9×9 k-mesh) on 16 vCPUs (AMD EPYC)."]}}